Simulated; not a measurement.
{"formula": "Ba2RuOsO6", "space_group": "R-3m", "property": "Bader charges", "method": {"name": "r²SCAN, with Bader's analysis of the density", "program": "our DFT code", "known_error": "In our tests on over 100 crystals, our DFT code's and VASP's mean charges of an element differed by 0.01 e in the median, and by about 0.3 e at most, in perchlorates, where our DFT code's match a calculation with all the electrons."}, "notes": ["Sites are numbered by element in the order of the structure's list, and are given only where an element's atoms differ by 0.05 e or more.", "A Bader charge is not an oxidation state: in a salt it's usually smaller, and in an alloy it also counts how the atoms share the space.", "Our own script averages the atoms' charges, and gives any maximum of the density on a bond between two like atoms of a non-metal or metalloid to those atoms.", "Electrons between the atoms, as in an electride, count as an atom's unless the density has a maximum there.", "The values leave out spin–orbit coupling.", "The remaining notes are on the crystal's structure and ground state.", "Without a U, r²SCAN can turn an insulating oxide or halide with moments into a metal.", "The magnetic orders were compared without spin–orbit coupling, which is strong on Os, and can change which is lowest.", "r²SCAN can give a metal moments that are too large, or that the real one lacks, and can choose the wrong order."], "caution": "The crystal's structure or ground state is in some doubt; see the notes after the results.", "structure": {"cell": {"a": 5.769, "c": 28.476}, "sites": [["Ba", "6c", 0, 0, 0.1255], ["Ba", "6c", 0, 0, 0.2879], ["Ru", "6c", 0, 0, 0.4114], ["Os", "3a", 0, 0, 0], ["Os", "3b", 0, 0, 0.5], ["O", "18h", 0.1568, 0.8432, 0.4575], ["O", "18h", 0.16, 0.84, 0.0393]], "relaxed_in": "r²SCAN", "starting_structure": "a calculated one from the Alexandria database"}, "values": {"mean_charges_e": {"Ba": 1.62, "Ru": 1.48, "Os": 2.19, "O": -1.15}, "charges_of_unlike_sites_e": {"Os1": 2.32, "Os2": 2.06, "O1": -1.13, "O2": -1.18}, "mean_basin_volumes_Å3": {"Ba": 21.8, "Ru": 11.3, "Os": 10.4, "O": 11.9}}, "ground_state": {"method": "r²SCAN", "program": "our DFT code", "energy_above_hull_meV_per_atom": 7, "magnetic_order": "antiferromagnetic"}, "notes_on_the_results": {"notes": ["The remaining notes are on the crystal's structure and ground state.", "The Os ions lie on a symmetry axis and, by a rough count from the net moment, may have their d level partly filled. Uniform strains that split it led to no clearly lower state, but no run started from a Jahn–Teller distortion that alternates from ion to ion. So r²SCAN could have missed a gap that needs such a distortion, or an order of the orbitals or charges.", "Spin–orbit coupling takes the ground state's density of states at the Fermi level from 0.25 to 0.31 per eV per atom."]}, "run_times": {"this_property": ["Our DFT code, r²SCAN single point with Bader charges (40 atoms, 196 k-points, spin-polarised): 4.1 min on 16 vCPUs (Intel Xeon)."]}}